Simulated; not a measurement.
{"formula": "Cu3PSe4", "space_group": "Pmn2_1", "property": "Seebeck coefficient against doping and temperature", "of": {"carriers": "electrons"}, "method": {"name": "Boltzmann equation at a constant relaxation time, on HSE06's bands with spin–orbit coupling, as our own script fitted them to its levels and r²SCAN's", "program": "The DFT code and BoltzTraP2 26.3.1", "known_error": "In our tests on 16 doped crystals with gaps under 1 eV in r²SCAN, it missed 66 measured coefficients by 20 μV/K in the median, and nine in ten by under 70."}, "notes": ["BoltzTraP2 interpolated the bands from 187 k-points that symmetry leaves distinct, and misses further points near the edges by about 2 meV.", "Each mass is that of one parabolic band with as many electrons and the same conductivity or Seebeck coefficient. Those are of the electrons alone, and count the undoped crystal's own among them.", "The values without an axis are for grains of all orientations side by side.", "While one sign of carrier conducts, the coefficient depends on how the relaxation time changes with energy, and not on its length. The second set of values has scattering in proportion to the density of states, which in doped crystals missed measurements by more, nearly always falling short, and sometimes had the wrong sign.", "Doping only moves the Fermi level in the static crystal's bands, which is crude at 10²¹ per cm³. Phonon drag and polarons are left out, and whether the crystal can be so doped or so heated isn't calculated.", "The remaining notes are on the crystal's structure and ground state.", "r²SCAN puts Cu's and Ag's filled d levels too high, so such a compound's gap is typically 0.6 to 1.1 eV too narrow, and can close."], "caution": "Some of these results are doubtful; see the notes after them.", "structure": {"cell": {"a": 7.675, "b": 6.668, "c": 6.377}, "sites": [["Cu", "2a", 0, 0.1539, 0], ["Cu", "4b", 0.2465, 0.3242, 0.4897], ["P", "2a", 0, 0.8275, 0.4989], ["Se", "2a", 0, 0.1453, 0.623], ["Se", "2a", 0, 0.8214, 0.1423], ["Se", "4b", 0.2427, 0.6639, 0.6168]], "relaxed_in": "r²SCAN", "starting_structure": "a measured one from the Crystallography Open Database"}, "values": {"net_doping_per_cm3": [1e+18, 1e+19, 1e+20, 1e+21], "seebeck_coefficient_microvolt_per_K": {"300 K": [-389, -226, -106, -46], "600 K": [-559, -366, -199, -86], "900 K": [-626, -451, -265, -115]}, "seebeck_coefficient_with_scattering_by_density_of_states_microvolt_per_K": {"300 K": [-230, -67, -23, -8], "600 K": [-390, -200, -61, -12], "900 K": [-476, -294, -121, -26]}, "seebeck_coefficient_by_axis_microvolt_per_K": {"a": {"300 K": [-406, -240, -116, -54], "600 K": [-578, -385, -216, -99], "900 K": [-648, -470, -283, -129]}, "b": {"300 K": [-369, -206, -82, -30], "600 K": [-517, -324, -155, -56], "900 K": [-571, -402, -217, -81]}, "c": {"300 K": [-386, -225, -111, -35], "600 K": [-560, -367, -200, -70], "900 K": [-622, -445, -258, -98]}}, "conductivity_over_relaxation_time_1e18_per_ohm_m_s": {"300 K": [0.1, 0.89, 6.5, 35], "600 K": [0.063, 0.61, 5.3, 33], "900 K": [0.047, 0.45, 4.2, 30]}, "conductivity_over_relaxation_time_by_axis_1e18_per_ohm_m_s": {"a": {"300 K": [0.13, 1.2, 9.6, 63], "600 K": [0.093, 0.91, 8.2, 60], "900 K": [0.076, 0.74, 7.0, 56]}, "b": {"300 K": [0.089, 0.74, 4.5, 12], "600 K": [0.043, 0.41, 3.1, 12], "900 K": [0.026, 0.25, 2.1, 10]}, "c": {"300 K": [0.086, 0.74, 5.3, 31], "600 K": [0.053, 0.51, 4.4, 27], "900 K": [0.039, 0.38, 3.5, 23]}}, "undoped_seebeck_coefficient_microvolt_per_K": {"600 K": -270, "900 K": -148}, "undoped_seebeck_coefficient_with_scattering_by_density_of_states_microvolt_per_K": {"600 K": -452, "900 K": -211}, "undoped_seebeck_coefficient_by_axis_microvolt_per_K": {"a": {"600 K": -237, "900 K": -206}, "b": {"600 K": -219, "900 K": 10}, "c": {"600 K": -381, "900 K": -159}}, "undoped_conductivity_over_relaxation_time_1e18_per_ohm_m_s": {"600 K": 0.00018, "900 K": 0.01}, "undoped_conductivity_over_relaxation_time_by_axis_1e18_per_ohm_m_s": {"a": {"600 K": 0.00028, "900 K": 0.016}, "b": {"600 K": 0.00013, "900 K": 0.0067}, "c": {"600 K": 0.00014, "900 K": 0.0084}}, "undoped_carriers_of_each_sign_per_cm3": {"600 K": 1800000000000000.0, "900 K": 1.3e+17}, "fermi_level_above_the_conduction_band_bottom_eV": {"300 K": [-0.03, 0.03, 0.13, 0.3], "600 K": [-0.17, -0.05, 0.09, 0.29], "900 K": [-0.35, -0.17, 0.02, 0.26]}, "conductivity_mass_in_electron_masses": {"300 K": [0.28, 0.32, 0.44, 0.8], "600 K": [0.45, 0.46, 0.54, 0.86], "900 K": [0.62, 0.62, 0.67, 0.95]}, "seebeck_mass_in_electron_masses": {"300 K": [0.44, 0.56, 0.84, 1.5], "600 K": [0.83, 0.86, 1.0, 1.5], "900 K": [1.1, 1.1, 1.2, 1.4]}, "highest_power_factor_over_relaxation_time_1e10_W_per_m_K2_s": {"300 K": 8.8, "600 K": 26, "900 K": 42}, "doping_at_that_power_factor_per_cm3": {"300 K": 4e+20, "600 K": 5e+20, "900 K": 6e+20}, "seebeck_coefficient_at_that_power_factor_microvolt_per_K": {"300 K": -66, "600 K": -116, "900 K": -149}, "with_a_coefficient_of_at_least_100_microvolt_per_K": {"highest_power_factor_over_relaxation_time_1e10_W_per_m_K2_s": {"300 K": 7.4}, "doping_at_that_power_factor_per_cm3": {"300 K": 1e+20}, "seebeck_coefficient_at_that_power_factor_microvolt_per_K": {"300 K": -101}}, "gap_of_these_bands_eV": 1.02}, "ground_state": {"method": "r²SCAN", "program": "dft", "energy_above_hull_meV_per_atom": 0, "magnetic_order": "none"}, "notes_on_the_results": {"notes": ["The bands are r²SCAN's, corrected by a fit to HSE06's own levels at 38 k-points. Near the edges the fit misses a point that is left out of it by about 7 meV, on average.", "The bands have a gap of 1.02 eV, against a gap of 0.31 eV in r²SCAN with spin–orbit coupling.", "Within 0.3 eV of their bottom, the conduction bands have minima at Γ (one valley), at a point near k = (0, 0, 0.38) (2 valleys, 0.06 eV higher) and at the zone-boundary point k = (0, 0, 0.5) (one valley, with one spin, 0.13 eV higher). Here k is in the reciprocal axes of the conventional cell. Near the valence band's top the fit misses one of HSE06's own levels by 31 meV. Valleys with a barrier of under 15 meV between them count as one. Where the coupling parts the spins, a valley that is named for a point may lie beside it.", "The undoped crystal's own electrons and holes change the coefficient by 10 μV/K or more up to 10¹⁸ per cm³ at 900 K, and the second set's often at heavier doping and lower temperature too. Those values hang on the gap, and on giving electrons and holes the same relaxation time.", "The undoped values hang on the gap, and the coefficient above all on the assumption that electrons and holes have the same relaxation time. At 600 K they hold only for a perfect crystal, since a real one's defects can outnumber so few carriers. At 300 K the gap is too wide for the sums to give them.", "The highest power factor is sought among the dopings of 10¹⁷ to 10²¹ per cm³ that give the coefficient the carriers' own sign, and leave the Fermi level within 0.5 eV of the gap. At 300 K its coefficient is under 100 μV/K in size, so the carriers' own conduction of heat would leave a poor thermoelectric."]}, "run_times": {"this_property": ["r²SCAN+SOC single point with band energies, 8 runs (16 atoms, 72 k-points): from 35 s (bands at 8 k-points) to 2.3 min (bands at 49 k-points) on 16 vCPUs, summing to 8.7 min.", "Gaussian-process model of a hybrid's correction to the bands, 3 runs: 1 to 2 s each on 4 vCPUs (AMD EPYC), summing to 4 s.", "HSE06+SOC single point with band energies, 5 runs (16 atoms, 3×3×3 k-mesh, bands at 6 k-points, light settings): 6.0 to 7.3 min each on 16 vCPUs (AMD EPYC), summing to 32 min.", "BoltzTraP2, band interpolation and Boltzmann transport (16 atoms, 16 bands, 187 irreducible k-points): 9 s on 4 vCPUs (AMD EPYC).", "BoltzTraP2, band interpolation and search for valleys (16 atoms, 16 bands, 187 irreducible k-points): 8 s on 4 vCPUs (AMD EPYC).", "Together these used 11 vCPU-hours."]}}